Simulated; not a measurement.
{"fragment": "SiOC(CH3)(CHC(CH3)(O))", "formula": "SiC5H7O2", "face": "CoSi(100)", "about": "Part of a network of reactions for the thermal atomic layer deposition of CoSi on itself. The slab was cut from the crystal at rev-vdW-DF2's lattice (a = 4.419 Å), and is 7.5 Å thick, with its lowest 50% of atoms held and Co and Si outermost. In rev-vdW-DF2 it had the lowest surface energy, by only 1 to 3%, of 29 endings of 6 low-index faces that aren't polar, each in its smallest cell, at chemical potentials midway between those of the film's equilibria with its two neighbouring solids. In rev-vdW-DF2's tests of this slab with Cl, CO and an adatom, a finer k-mesh than the energies' moved an energy of adsorption by up to 0.008 eV (0.5%), a wider cell (where the site was the same) by 0.005 eV (0.3%), and more held layers by 0.01 eV (0.7%), where the percentages are of those energies' mean size. The clean slab has no moment in rev-vdW-DF2, but r²SCAN+rVV10 has a magnetic state that is 20 meV an atom lower, which isn't used.", "method": "Plane-wave PAW DFT. rev-vdW-DF2 made the structures and vibrations, from starts that learned potentials proposed, and r²SCAN+rVV10, optB88-vdW and RPBE are single points on those structures. optB88-vdW is close kin to rev-vdW-DF2, so their agreement shows little, and RPBE has no dispersion, so it binds large fragments too weakly. A star marks what is adsorbed. Each fragment is alone in its cell on a clean face, where a film that grows is crowded and rough. Energies are electronic, with no zero-point energy unless they say so. The slab is Co48Si48, with its lowest 48 atoms held, in a cell of 1.17 nm² by 25 Å, with a dipole correction. Its k-mesh is 2×2 shifted for structures and 3×3 for energies, which are extrapolated from a Gaussian smearing of 0.2 eV. Each energy had a search for lower electronic states. rev-vdW-DF2's also tested for a magnet, and the other methods have spin only where it found one. Free molecules and solids were relaxed in rev-vdW-DF2 too, in cells and meshes of their own, and each method has one cutoff for them and the slab. Atoms count as bonded within 1.22 times the sum of their covalent radii plus 0.1 Å, and hollows of different stacking aren't told apart. Wavenumbers are with the slab held still, so by the reduced mass the stretch of a bond to one of its atoms is too low, by up to about half where that atom is much the lighter.", "search": "The learned potential PET-MAD relaxed 112 starts, which were made by docking it at random sites. It then tried 96 changes to the lowest. Another learned potential relaxed 144 more starts. DFT relaxed 5 of the proposed structures.", "known_errors": ["Against 9 binding energies of H, O and small molecules on Ru, Rh and Ir, derived from measurements, the mean absolute error was 0.33 eV (29% of the mean size) in rev-vdW-DF2, 0.49 (43%) in r²SCAN+rVV10, 0.33 (29%) in optB88-vdW and 0.29 (25%) in RPBE. In rev-vdW-DF2, all of them were too strong. RPBE's error is mostly that of NH₃ and two alkanes, which it binds too weakly or not at all. In rev-vdW-DF2, 7 differences between them of over 0.2 eV (0.61 on average) were 25% off, and 100% had the right sign. So rev-vdW-DF2 missed our pass mark (0.2 eV and 25%, with differences under 50% off and 85% right in sign). Trends between faces are barely tested. No measured case had a halogen, a precursor or a large ligand, or was on Mo or a compound.", "A random 75 early fragments were searched again, about three times as hard and from another seed. In rev-vdW-DF2 that found a state over 0.1 eV lower (3% of a mean formation energy) in 6 of them, by at most 0.8 eV. The larger ones among them had had about 50 to 65 starts on PET-MAD, where later ones have 112."], "first_starts_that_became_something_else_on_PET-MAD": {"cyclo[C(CH3)CHC(CH3)OSiO]*": 9, "cyclo[C(CH3)(CHC(CH3)(O))OSi]*": 7, "acac* + Si*": 5, "cyclo[C(CH3)(O)CHC(CH3)OSi]*": 3, "others": 5}, "formation_energy_eV": {"reaction": "5 CH4(g) + 2 H2O(g) + SiH4(g) → SiOC(CH3)(CHC(CH3)(O))* + 10.5 H2(g)", "rev-vdW-DF2": 3.18, "r²SCAN+rVV10": 3.72, "optB88-vdW": 3.2, "RPBE": 5.85, "range": "2.67 eV, 67% of their mean size (0.54 eV without RPBE)", "signs": "agree"}, "in_rev-vdW-DF2": {"bonded": "C to 1 Co (×2); O to 1 Si; Si to 2 Co and 3 Si", "bonds_to_the_slab_Å": {"C5–Co(s)": [2.1], "O6–Si(s)": [1.72], "C7–Co(s)": [2.13], "Si15–Co(s)": [2.3, 2.32], "Si15–Si(s)": [2.52, 2.6, 2.81]}, "own_bonds_Å": {"C1–C5": 1.51, "C5–O6": 1.4, "C5–C7": 1.45, "C7–C9": 1.4, "C9–C10": 1.48, "C9–O14": 1.33, "O14–Si15": 1.73}, "bader_charge_e": -0.64, "bader_charges_e": {"C1": 0.03, "C5": 0.39, "O6": -1.29, "C7": -0.1, "C9": 0.63, "C10": 0.01, "O14": -1.34, "Si15": 0.85}, "work_function_eV": {"clean": 4.79, "with_it": 4.35}, "d_band_centre_of_the_bonded_atoms_when_clean_eV": -1.15, "largest_move_of_a_slab_atom_Å": 0.25, "poses_and_their_eV_above_it_on_the_structures_mesh": [["C to 1 Co (×2); O to 1 Si; Si to 2 Co and 3 Si", 0.0], ["C to 1 Co and 1 Si; O to 1 Si; C to 1 Co; C to 1 Si; Si to 2 Co and 3 Si", 0.22], ["C to 1 Co (×4); H to 1 Co; O to 1 Si; Si to 2 Co and 3 Si", 0.32], ["C to 1 Co (×3); O to 1 Co and 1 Si; Si to 2 Co and 3 Si", 0.38]], "structure_Å": "C1 0.00 0.00 2.52; H2 0.84 -0.71 2.62; H3 -0.42 0.21 3.52; H4 -0.80 -0.49 1.93; C5 0.42 1.31 1.89; O6 -0.66 2.20 1.80; C7 1.72 1.83 2.26; H8 2.46 1.08 2.57; C9 2.06 3.14 2.60; C10 3.42 3.49 3.07; H11 4.04 2.61 3.27; H12 3.92 4.09 2.27; H13 3.37 4.14 3.96; O14 1.21 4.16 2.56; Si15 0.43 4.96 1.24; Co(s) 1.56 1.54 0.16; Si(s) -0.71 2.65 0.14; Co(s) 0.90 4.07 -0.85; Si(s) -0.12 6.49 -0.80; Si(s) 2.52 5.77 0.06; Co(s) -1.50 4.85 -0.02"}, "doubts": ["Some of these results are doubtful; see the notes after them."], "notes_on_the_results": {"doubts": ["In DFT 1 of its 5 starts didn't stay whole, and the lowest of those became cyclo[C(CH3)CHC(CH3)OSiO]*, so this minimum may be a high and short-lived one, whose energy is no guide to how strongly the face binds it."]}, "run_times": ["a search for a fragment's poses with the learned potential PET-MAD (111 atoms): 1,462 s on 16 vCPUs (AMD EPYC).", "relaxations with a learned potential, and not DFT (111 atoms): 12 s on one shared H100.", "rev-vdW-DF2 relaxation of a slab, 6 runs (96 to 111 atoms): 26 to 267 s each on 16 vCPUs (AMD EPYC, Intel Xeon).", "rev-vdW-DF2 single point on a slab, with a search for lower electronic states, 3 runs (96 to 111 atoms): 18 to 855 s each on 16 vCPUs (AMD EPYC).", "r²SCAN+rVV10 single point on a slab, with a search for lower electronic states, 2 runs (96 to 111 atoms): 173 to 267 s each on 16 vCPUs (AMD EPYC).", "optB88-vdW single point on a slab, with a search for lower electronic states, 2 runs (96 to 111 atoms): 42 to 122 s each on 16 vCPUs (AMD EPYC).", "RPBE single point on a slab, with a search for lower electronic states, 2 runs (96 to 111 atoms): 36 to 70 s each on 16 vCPUs (AMD EPYC).", "rev-vdW-DF2 force constants of an adsorbate by finite differences in the DFT code, 3 runs (111 atoms): 825 to 1,013 s each on 16 vCPUs (AMD EPYC)."]}